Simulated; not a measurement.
{"formula": "MgCo2Ge2", "space_group": "I4/mmm", "property": "band gap", "method": {"name": "HSE06, without phonons or spin–orbit coupling", "program": "dft", "known_error": "In our tests HSE06 closed several narrow gaps, of up to 0.3 eV, and an optical one of 0.75 eV. A zero can also be false where the real crystal has a lower symmetry."}, "notes": ["The remaining notes are on the crystal's structure and ground state.", "r²SCAN puts the magnetic metals Cr, Fe and Co too low in energy beside many of their compounds, so one that has been made can seem unstable, most of all where that element is among its competing phases."], "values": {"band_gap_eV": 0.0}, "structure": {"cell": {"a": 3.85, "c": 9.92}, "sites": [["Mg", "2a", 0, 0, 0], ["Co", "4d", 0, 0.5, 0.25], ["Ge", "4e", 0, 0, 0.3754]], "relaxed_in": "r²SCAN", "starting_structure": "a calculated one from the Alexandria database"}, "ground_state": {"method": "r²SCAN", "program": "dft", "energy_above_hull_meV_per_atom": 84, "band_gap_eV": 0.0, "magnetic_order": "none"}, "run_times": {"this_property": ["HSE06 single point with band energies (5 atoms, 243 k-points, bands at 4 k-points): 13 s on 16 vCPUs (AMD EPYC)."]}}